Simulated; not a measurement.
{"formula": "Ba2NiPoO6", "space_group": "C2/m", "property": "effective masses", "method": {"name": "r²SCAN+U without spin–orbit coupling or phonons, as the bare bands' conductivity masses, averaged over each edge's carriers at 300 K", "program": "The DFT code and BoltzTraP2 26.3.1", "known_error": "We have no test on magnets, whose masses depend strongly on the functional and the U."}, "notes": ["A carrier's mass is the harmonic mean over directions.", "The distance to the next band is the least at one k-point, among the states within 0.1 eV of the edge.", "Spin–orbit coupling on its heavy atoms can change the masses markedly.", "The moments are held in their order, which a real crystal may have lost at 300 K. Another order, even of nearly the same energy, can halve or double a heavy mass.", "Values are capped at 50 mₑ. A heavier mass is only rough, and the interpolation's noise can make it far too light.", "These masses can depend strongly on the U, and with the same U two codes differed by a quarter in one of our tests. Real carriers in such a crystal may hop as small polarons, which are left out.", "The remaining notes are on the crystal's structure and ground state.", "Nearly all the compounds of Po from which the hull is built are copies of like elements' compounds, so a missing competing phase is likelier than usual.", "In our tests on oxides of divalent Mn or Ni, the gap in r²SCAN with a U was mostly too narrow, by up to 1.8 eV.", "r²SCAN+U can choose the wrong magnetic order, or give one to a crystal that really has none."], "structure": {"cell": {"a": 10.236, "b": 5.9, "c": 10.481, "beta": 110.71}, "sites": [["Ba", "4i", 0.1268, 0, 0.379], ["Ba", "4i", 0.2761, 0, 0.8488], ["Ni", "4i", 0.4149, 0, 0.218], ["Po", "2a", 0, 0, 0], ["Po", "2d", 0, 0.5, 0.5], ["O", "4i", 0.2147, 0, 0.0885], ["O", "4i", 0.3777, 0, 0.6159], ["O", "8j", 0.0103, 0.2416, 0.8631], ["O", "8j", 0.1191, 0.2663, 0.6349]], "relaxed_in": "r²SCAN+U (U = 2.4 eV on Ni)", "starting_structure": "a guess, made by putting other elements into another crystal's structure, with its cell estimated from like compounds, by learned potentials and a fit to DFT's volumes"}, "values": {"electron_mass_mₑ": 0.61, "electron_masses_by_direction_mₑ": {"along b": 0.51, "at 19° from a": 0.59, "at 19° from the normal to the ab plane": 0.83}, "electron_density_of_states_mass_mₑ": 0.58, "effective_density_of_conduction_states_at_300_K_per_cm3": 1.1e+19, "distance_to_the_next_conduction_band_of_its_spin_eV": 0.63, "hole_mass_mₑ": 2.2, "hole_masses_by_direction_mₑ": {"along b": 0.79, "at 20° from c": 14, "at 20° from the normal to the bc plane": "over 50"}, "hole_density_of_states_mass_mₑ": 3.8, "effective_density_of_valence_states_at_300_K_per_cm3": 1.9e+20, "distance_to_the_next_valence_band_of_its_spin_eV": 0.13}, "ground_state": {"method": "r²SCAN+U", "program": "dft", "energy_above_hull_meV_per_atom": 16, "magnetic_order": "antiferromagnetic"}, "notes_on_the_results": {"notes": ["Holes: 0.79 mₑ along b, 13.8 at 20° from c and 140 at 20° from the normal to the bc plane, with a harmonic mean of 2.22. Their density-of-states mass, with all bands and valleys, is 3.82 mₑ. At the edge's own wavevector, the next band of its spin lies 0.23 eV lower. Among the states within 0.1 eV of the edge, that vertical distance falls to about 0.13 eV.", "The magnetic cell is twice as large as the crystal's primitive cell. That folds the bands, so the next band can be the same one, brought from another wavevector.", "The remaining notes are on the crystal's structure and ground state.", "The crystal's relaxation began in space group R-3m with 20 atoms in the primitive cell, and didn't keep that symmetry.", "The crystal lies 16 meV per atom above another structure of this formula, one built by analogy with a form of Ba₂NiUO₆, in space group Fm-3m."]}, "run_times": {"this_property": ["r²SCAN+U single point with band energies, 7 runs (40 atoms, 80 k-points, spin-polarised): from 4.4 min (bands at 33 k-points) to 14 min (bands at 257 k-points) on 16 vCPUs (Intel Xeon), summing to 58 min.", "BoltzTraP2, band interpolation and Boltzmann transport (40 atoms, 14 bands, 410 irreducible k-points): 8 s on 4 vCPUs (Intel Xeon).", "Together these used 15 vCPU-hours."]}}